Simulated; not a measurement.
{"reaction": "ZrCp2I2 → ZrCp2I + I", "what": "Loss of I from bis(cyclopentadienyl)diiodozirconium as a radical, in the gas", "ligands": {"Cp": "cyclopentadienyl"}, "about": "Each species is calculated as one uncharged molecule in vacuum, in its lowest form found, whatever its form in a real solid, liquid or vapour. Molecules are chosen to fill series, and some have never been made.", "series": ["Loss of I from MCp2I2 as a radical, in the gas", "Loss of X from ZrCp2X2 as a radical, in the gas", "Loss of I from ZrIₙCp₄₋ₙ as a radical, in the gas"], "method": {"program": "The DFT code, in Gaussian basis sets, with all electrons and scalar relativity (X2C).", "structures": "Shapes, conformers and spins were searched with the learned potential OrbMol-v2. The lowest few of each spin were then relaxed in PBE0-D3(BJ), which also gave the harmonic vibrations. That used x2c-TZVPPall on C and H, and the energies' basis on other atoms.", "energies": "Single points on those structures, each with a search for lower electronic states, in x2c-TZVPPall (quadruple zeta from K on) with added diffuse functions, and with no counterpoise correction. Open shells are unrestricted, and so is a singlet where that lowers it. Each species has the spin that is lowest in ωB97M-V, which is the main method. ωB97M(2) is a double hybrid. Its second-order term can fail badly for a partly filled d shell, above all in the first row.", "CCSD(T)": "On restricted Hartree–Fock orbitals, in x2c-TZVPPall, plus MP2's change on going to x2c-QZVPPall with added diffuse functions. Hf to Hg instead have cc-pwCVTZ-PP and cc-pwCVQZ-PP, with core potentials. The valence is correlated, with any shells just under it, and the rest is frozen. It isn't extrapolated to a complete basis.", "thermal_terms": "An ideal gas at 1 bar, of rigid rotors with PBE0-D3(BJ)'s unscaled harmonic vibrations. The entropy of modes under about 100 cm⁻¹ is damped by Grimme's formula. Only one conformer counts, so entropies and free energies of floppy molecules are rough. All the methods share these terms, and the spin–orbit shift.", "charges_and_bond_orders": "Intrinsic charges and spin populations come from the DFT code's own form of intrinsic atomic orbitals, and bond orders are Wiberg–Mayer indices in similar orbitals.", "spin_orbit_coupling": "Its shift is that of self-consistent two-component PBE0, in a triple-zeta basis with spin–orbit core potentials on heavy atoms. A light degenerate radical has its first-order lowering instead, and a free F, Cl or Br atom has its hydride's shift plus that lowering (an atom's from the DFT code's built-in PBE atom)."}, "check_against_measurements": "This reaction counts as unchecked, as the check had too few cases like it. On 30 measured transition metals' bond enthalpies (nearly all to F, Cl or methyl, and none of them to Zr or Hf), ωB97M-V is off by a mean of 18 kJ/mol (4.8%), and passes the marks that were set beforehand.", "check_of_the_search": "Of 139 random reactions that were searched again, with 2.5 times the effort and other random starts, 0 of 263 species and 2 of 32 saddles came out over 4 kJ/mol lower. The largest fall in a barrier was 41 kJ/mol (13%). The reaction enthalpies moved by a mean of 0.1 kJ/mol (0.04%). That leaves out 1 whose repeat hadn't ended.", "products_less_reactants": {"enthalpy_at_298_K_kJ_per_mol": {"ωB97M-V": 269.8, "PBE0-D3(BJ)": 281.8, "r²SCAN-D4": 277.2, "ωB97M(2)": 291.2, "CCSD(T)": 290.0}, "agreement": "The 5 values agree on its sign. They span 21 kJ/mol, or 8% of ωB97M-V's.", "its_parts_kJ_per_mol": {"ωB97M-V electronic energy": 305.4, "spin–orbit shift": -31.3, "PBE0-D3(BJ) zero-point energy": -5.6, "heating to 298 K": 1.3}, "PBE0-D3(BJ)_entropy_at_298_K_J_per_mol_K": 142, "ωB97M-V_Gibbs_energy_at_1_bar_kJ_per_mol": {"298 K": 228, "500 K": 198, "700 K": 170}, "D3(BJ)_dispersion's_part_of_PBE0's_value_kJ_per_mol": 21.9}, "the_broken_bond_in_PBE0-D3(BJ)": {"ligand": "I", "distances_Å": {"Zr–I": 2.815}, "bond_order": 0.89, "relaxed_force_constant_N_per_m": 112, "ligand's_intrinsic_charge_e": -0.36, "ligand's_Bader_charge_e": -0.59, "electronic_energy_to_part_the_unrelaxed_fragments_kJ_per_mol": 354, "their_relaxation_afterwards_kJ_per_mol": {"the rest": -37, "the ligand": 0}}, "ceilings_on_the_rate": {"method": "A rough ceiling, as no path was searched: the equilibrium constant, times the rate at which the two products would rejoin if every collision of hard spheres 5 Å across did so, and at most kT/h. A barrier to rejoining, a change of spin or the need to line up makes the real rate lower, perhaps by powers of ten. It's the forward rate alone, in the high-pressure limit, so a small molecule at a reactor's pressure can be far slower, and a surface far faster. The rates aren't checked against measurements, and an error of 10 kJ/mol changes one 8-fold at 300 °C. The methods share their entropies, whose error can be tenfold too, and isn't in the spread.", "200 °C": {"log10_of_the_rate_per_s": {"ωB97M-V": -12.7, "PBE0-D3(BJ)": -14.1, "r²SCAN-D4": -13.6, "ωB97M(2)": -15.1, "CCSD(T)": -15.0}, "spread_across_methods_in_powers_of_ten": 2.4, "in_ωB97M-V": {"set_by": "the products' parting", "ΔH_kJ_per_mol": 270, "log10_of_the_prefactor_of_exp(−ΔH/RT)_per_s": 17.0}}, "300 °C": {"log10_of_the_rate_per_s": {"ωB97M-V": -7.6, "PBE0-D3(BJ)": -8.7, "r²SCAN-D4": -8.2, "ωB97M(2)": -9.5, "CCSD(T)": -9.4}, "spread_across_methods_in_powers_of_ten": 1.9, "in_ωB97M-V": {"set_by": "the products' parting", "ΔH_kJ_per_mol": 269, "log10_of_the_prefactor_of_exp(−ΔH/RT)_per_s": 17.0}}, "400 °C": {"log10_of_the_rate_per_s": {"ωB97M-V": -3.9, "PBE0-D3(BJ)": -4.9, "r²SCAN-D4": -4.5, "ωB97M(2)": -5.6, "CCSD(T)": -5.5}, "spread_across_methods_in_powers_of_ten": 1.7, "in_ωB97M-V": {"set_by": "the products' parting", "ΔH_kJ_per_mol": 269, "log10_of_the_prefactor_of_exp(−ΔH/RT)_per_s": 17.0}}}, "species": [{"species": "ZrCp2I2", "name": "bis(cyclopentadienyl)diiodozirconium", "formula": "C10H10I2Zr", "spin": "singlet", "starts_relaxed": {"by the learned potential": 32, "by DFT, until clearly higher": 1}, "in_PBE0-D3(BJ)": {"bonds_to_the_centre": [{"ligand": "Cp", "count": 2, "binds": "by 5 of its 5 possible donor atoms", "distances_Å": {"Zr–C": [2.477, 2.487, 2.512, 2.529, 2.53]}, "sum_of_those_bonds'_orders": 1.35, "ligand's_intrinsic_charge_e": -0.17}, {"ligand": "I", "count": 2, "distances_Å": {"Zr–I": 2.815}, "bond_order": 0.89, "relaxed_force_constant_N_per_m": 112, "ligand's_intrinsic_charge_e": -0.36}], "angles_degrees": {"Cp–Zr–Cp": [129], "Cp–Zr–I": [105, 107], "I–Zr–I": [99]}, "centre's_charge_e": {"intrinsic": 1.06, "Bader": 2.01}, "dipole_moment_D": 5.31, "highest_filled_level_eV": -6.61, "orbital_gap_eV": 4.3, "zero_point_energy_kJ_per_mol": 450.6, "entropy_at_298_K_J_per_mol_K": 499, "strongest_harmonic_infrared_bands_[cm⁻¹,km/mol]": [[185, 38], [355, 19], [833, 342], [849, 13], [1044, 32]], "atoms_Å": "Zr 0.000 0.000 0.000; C -0.707 -0.571 -2.360; C -1.446 0.567 -1.997; C -2.319 0.205 -0.944; C -2.106 -1.152 -0.650; C -1.089 -1.632 -1.512; H 0.050 -0.616 -3.125; H -1.348 1.552 -2.424; H -3.008 0.865 -0.442; H -2.625 -1.727 0.100; H -0.696 -2.637 -1.540; C 1.553 -0.418 1.953; C 0.328 -0.014 2.508; C -0.644 -0.983 2.181; C 0.002 -2.016 1.458; C 1.353 -1.662 1.309; H 2.479 0.133 1.985; H 0.151 0.898 3.054; H -1.686 -0.953 2.462; H -0.463 -2.915 1.085; H 2.104 -2.225 0.779; I 2.433 0.275 -1.388; I -0.462 2.703 0.630"}}, {"species": "ZrCp2I", "name": "bis(cyclopentadienyl)iodozirconium", "formula": "C10H10IZr", "spin": "doublet", "⟨S²⟩_in_ωB97M-V": 0.752, "starts_relaxed": {"by the learned potential": 32, "by DFT, until clearly higher": 1}, "in_PBE0-D3(BJ)": {"bonds_to_the_centre": [{"ligand": "Cp", "count": 2, "binds": "by 5 of its 5 possible donor atoms", "distances_Å": {"Zr–C": [2.458, 2.467, 2.477, 2.503, 2.51]}, "sum_of_those_bonds'_orders": 1.37, "ligand's_intrinsic_charge_e": -0.27}, {"ligand": "I", "count": 1, "distances_Å": {"Zr–I": 2.805}, "bond_order": 0.86, "relaxed_force_constant_N_per_m": 118, "ligand's_intrinsic_charge_e": -0.42}], "angles_degrees": {"Cp–Zr–Cp": [137], "Cp–Zr–I": [112]}, "centre's_charge_e": {"intrinsic": 0.96, "Bader": 1.73}, "centre's_intrinsic_spin_population": 0.95, "dipole_moment_D": 3.97, "highest_filled_level_eV": -4.8, "orbital_gap_eV": 3.02, "zero_point_energy_kJ_per_mol": 445.0, "entropy_at_298_K_J_per_mol_K": 460, "strongest_harmonic_infrared_bands_[cm⁻¹,km/mol]": [[799, 155], [813, 36], [828, 70], [900, 17], [1038, 45]], "atoms_Å": "Zr 0.000 0.000 0.000; C 1.190 1.983 -0.958; C 1.859 0.818 -1.399; C 2.436 0.204 -0.261; C 2.101 0.975 0.879; C 1.339 2.078 0.437; H 0.620 2.659 -1.576; H 1.957 0.487 -2.422; H 3.047 -0.683 -0.266; H 2.404 0.777 1.895; H 0.900 2.838 1.065; C -1.408 -1.836 0.957; C -0.091 -1.999 1.444; C 0.732 -2.322 0.337; C -0.071 -2.333 -0.829; C -1.395 -2.041 -0.434; H -2.270 -1.553 1.541; H 0.219 -1.939 2.475; H 1.785 -2.548 0.381; H 0.259 -2.562 -1.830; H -2.245 -1.941 -1.092; I -2.332 1.558 -0.057"}}, {"species": "I", "name": "iodine atom", "formula": "I", "smiles": "[I]", "spin": "doublet", "⟨S²⟩_in_ωB97M-V": 0.753}], "run_times": ["search over shapes, conformers and spins, with the learned potential OrbMol-v2, 2 runs (22 to 23 atoms): 116 to 217 s each on 4 vCPUs (AMD EPYC).", "PBE0-D3(BJ) relaxations and vibrations, in the DFT code, 2 runs (22 to 23 atoms): 567 to 735 s each on 16 vCPUs (AMD EPYC).", "single points in four functionals, with PBE0's charges and bond orders, in the DFT code, 2 runs (22 to 23 atoms): 319 to 357 s each on 16 vCPUs (AMD EPYC).", "PBE0-D3(BJ) relaxations and vibrations, in the DFT code (1 atoms): 6 s on 4 vCPUs (AMD EPYC).", "single points in four functionals, with PBE0's charges and bond orders, in the DFT code (1 atoms): 7 s on 4 vCPUs (AMD EPYC).", "PBE0 single points without and with spin–orbit coupling, in the DFT code, 2 runs (22 to 23 atoms): 77 to 303 s each on 8 vCPUs (AMD EPYC).", "CCSD(T) in a triple-zeta basis, and MP2 in a quadruple-zeta one, in the DFT code, 2 runs (22 to 23 atoms): 67 to 145 s each on one H200.", "PBE0 single points without and with spin–orbit coupling, in the DFT code (1 atoms): 4 s on 4 vCPUs (AMD EPYC).", "CCSD(T) in a triple-zeta basis, and MP2 in a quadruple-zeta one, in the DFT code (1 atoms): 5 s on 4 vCPUs (AMD EPYC).", "PBE0-D3(BJ) single points of the two unrelaxed fragments, in the DFT code (22 atoms): 64 s on 8 vCPUs (AMD EPYC)."]}